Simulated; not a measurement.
{"series": "Guests put into the same voids of amorphous Ti₄₇N₃₃O₂₀, in which only the guest changes", "guest": "Na", "host": "amorphous Ti₄₇N₃₃O₂₀", "what": "One extra Na atom, put in turn into each cell's roomiest void and the roomiest that lies 4.5 Å or more from that, and the lowest way that was found out of the place in which it comes to rest. That can be the site of a host atom, which it has pushed away. These are single hops, often uphill or with neighbours moving too, and not a path across the film.", "method": "Plane-wave PAW DFT in our DFT code, in neutral cells at the host's own lattice, with a Gaussian smearing of 0.1 eV and no vibrational terms. r²SCAN relaxed the atoms to about 0.025 eV/Å, and ran climbing-image elastic bands to 0.06, at the one k-point (¼, ¼, ¼) and without the program's default test that a top has only one unstable direction. Its energies are single points with a search for lower electronic states, on a shifted 2×2×2 mesh, with a smooth cutoff centred on 540 eV, and are extrapolated to no smearing. PBEsol and RPBE have the same structures, scaled to the host's volume in that functional, with no relaxation or search of their own, so a very low barrier can come out negative. They start from r²SCAN's state, or for a foreign guest from V to Ni afresh, with a moment on it.", "search": "The learned potential PET-MAD-S 1.6 let the guest fall, up to six times, to any lower state that it found within 2 Å or behind a barrier under 0.3 eV. It then pulled it in up to 16 directions until it rested in a well 2 Å or more away, and relaxed up to six of those paths. r²SCAN ran up to four of the lowest. From r²SCAN's start, another learned potential then made bands to up to 32 points around the guest, and r²SCAN ran up to three of the lowest. Where r²SCAN met a lower start, both searches proposed again from there, for up to six rounds in all. r²SCAN's lowest band from the last start that moves the guest 1.8 Å or more is given, with any that ends in a well preferred.", "definitions": "The solution energy is the cell's with the guest, less the host's and that of an atom of the guest's element. Where the host relaxed to a lower state once the guest was taken out, that state is the reference (host_settled_by_eV). The barrier is the path's top over its start, and the top over the element is the sum of those two. Any settling of the glass along the path counts in its top and end. An element's reference is its crystal, relaxed in each functional: body-centred cubic Na. A rate is (kT/h) exp(−barrier/kT), with that prefactor assumed, for a guest that is already at the start. It ignores the hop back, and so is no rate of diffusion. Neighbours lie within 0.45 Å of the sum of the two covalent radii. Charges and volumes are Bader's, and are null where the program warned of unstable basins at or beside the guest, and for Be, whose charges proved erratic. Moments are Hirshfeld's, and in a host that is otherwise no magnet a small one on the cell alone may be an artefact. atoms_near lists those within 3.6 Å of the guest, by their x, y and z from it in Å. band is at the one k-point, and gives each image's distance of the guest from its start in Å, and its energy in eV. Of the other bands, an unfinished one was usually stopped as too high, so its top is no saddle, and one to no well ends under 0.05 eV below its top. band's_warnings are the program's own codes. estimated_change_at_a_relaxed_volume_eV comes from the pressures and the bulk modulus, and isn't included in any value.", "lab_check": "This missed its check. It rests on three loose measurements of Cu's activation energy, with a mark of 25% on average. The last probably includes the energy of solution, and our mean top over the element is 58% under it. We found no value that we could use for amorphous Ta–N, Ta–Si–N, Ti–Si–N, W–N or a carbide. In 32 scored cases in metallic glasses the same barrier was on average 53% off, and too low in all. So these single hops' barriers and rates shouldn't be taken for those of long-range diffusion. No solution energy was checked.", "known_errors": "Sites differ, so in nitrides and carbides a case's mean solution energy has a standard error of about 0.24 eV (34% of its typical size), and its mean barrier one of 0.23 eV (18%). In other hosts those are 0.16 eV (26%) and 0.18 eV (16%). A missed path leaves a barrier too high, and a missed site leaves a solution energy too high and usually its barrier too low. A settling of the glass that no run exposed counts as binding, and leaves a solution energy too low. The later rounds of the search lowered the first round's top by over 0.1 eV in 161 of 791 voids. In 5% of hops the motion across the top is chiefly the host's, so the barrier of the guest's own step may differ. In 15 cases, a search twice as hard from another seed moved 90 solution energies by a mean of 0.24 eV (31% of their mean size): 22 down and 14 up by over 0.1 eV, and at worst by 2.0. It moved 88 barriers by a mean of 0.29 eV (22% of their mean size): 22 down and 24 up by over 0.1 eV, and at worst by 2.5. It moved those 15 cases' mean barriers by a mean of 0.16 eV (12% of their mean size). Going from the one k-point to the mesh moved 1309 barriers of voids and vacancies by a mean of 0.05 eV (5% of their mean size), and a 3×3×3 mesh then moved 16 voids' barriers by a mean of 0.02 eV (1% of their mean size). VASP's r²SCAN, on the same structures, differed from 23 barriers by a mean of 0.005 eV (0.5% of their mean size). The test of a top's order left 13 voids' barriers unchanged, 12 of them in metallic glasses. Three more, in trial cells of nitrides, gave no comparison, as the repeat found a lower start. No larger cell was tried.", "the_host": {"cells": "3 periodic cells with no surface, chosen from four or five for a low energy and no strong Bragg peak, though so small a cell can be partly ordered or demixed. Learned potentials quenched them from the melt (NEP89, under 1 GPa, at about 400 K/ps; PET-MAD-S 1.6 at about 700 K/ps), with springs to keep hot anions from pairing. The learned PET-MAD-S 1.6 annealed each briefly and kept whichever of 400 or more local disturbances, swaps of unlike atoms among them, lowered it, and r²SCAN relaxed it to about zero stress. Such a glass can still settle further, and a deposited film can be more porous, less pure or crystalline.", "atoms_in_a_cell": {"N": 40, "O": 24, "Ti": 56}, "in_r²SCAN_without_spin": {"density_g_cm3": 4.66, "one_cell's_rough_bulk_modulus_GPa": 180, "states_at_the_Fermi_level_per_eV_and_atom": 0.39, "mean_Bader_charges_e": {"N": -1.72, "O": -1.32, "Ti": 1.79}}}, "over_the_voids": {"solution_energy_eV": {"count": 6, "mean": {"PBEsol": 0.45}, "r²SCAN's_standard_error": 0.24, "methods'_agreement_beyond_0.05_eV": {"on_each_member's_sign": {"agree": 4, "disagree": 2}, "on_each_pair's_order": {"agree": 13, "disagree": 0, "too_close_to_tell": 2}}}, "barrier_eV": {"count": 6, "mean": {"r²SCAN": 1.15, "PBEsol": 1.19, "RPBE": 0.96}, "r²SCAN's_range": [2.3], "r²SCAN's_standard_error": 0.28, "methods'_agreement_beyond_0.05_eV": {"on_each_member's_sign": {"agree": 6, "disagree": 0}, "on_each_pair's_order": {"agree": 14, "disagree": 0, "too_close_to_tell": 1}}}, "top_over_the_element_eV": {"count": 6, "mean": {"r²SCAN": 1.61, "PBEsol": 1.63, "RPBE": 1.78}, "r²SCAN's_range": [0.93, 2.24], "r²SCAN's_standard_error": 0.22, "methods'_agreement_beyond_0.05_eV": {"on_each_member's_sign": {"agree": 6, "disagree": 0}, "on_each_pair's_order": {"agree": 13, "disagree": 1, "too_close_to_tell": 1}}}}, "voids": [{"cell": 1, "solution_energy_eV": {"PBEsol": -0.11, "RPBE": 0.29}, "barrier_eV": {"r²SCAN": 2.3, "PBEsol": 2.22, "RPBE": 1.94}, "top_over_the_element_eV": {"r²SCAN": 2.24, "PBEsol": 2.11, "RPBE": 2.23}, "end_over_start_eV": {"PBEsol": 1.65, "RPBE": 1.37}, "log10_of_the_hop's_rate_per_s": {"100 °C": {"r²SCAN": -18.1, "PBEsol": -17.1, "RPBE": -13.3, "spread": 4.8}, "400 °C": {"r²SCAN": -4.1, "PBEsol": -3.5, "RPBE": -1.4, "spread": 2.7}}, "in_r²SCAN": {"start's_distance_from_the_void_Å": 0.5, "at_the_start": {"neighbours": {"N": {"count": 4, "shortest_Å": 2.41, "mean_Å": 2.58}, "O": {"count": 2, "shortest_Å": 2.16, "mean_Å": 2.25}, "Ti": {"count": 10, "shortest_Å": 2.73, "mean_Å": 3.1}}, "charge_e": 0.83, "volume_Å³": 7.2, "moment_μB": 0.0, "cell's_moment_μB": 1.4, "atoms_near": "O -0.84 1.31 -1.50; O 0.81 1.29 1.79; N -1.95 0.50 1.32; N 0.11 -1.55 2.03; N -1.13 -1.94 -1.34; Ti -0.65 0.18 2.64; N 1.13 -0.67 -2.42; N 2.64 -0.79 0.67; Ti -0.82 -2.64 0.63; Ti 2.52 1.17 0.88; Ti -1.50 -0.32 -2.55; Ti 1.11 1.29 -2.47; N 2.50 1.39 -1.03; Ti 2.79 -0.71 -1.20; Ti 0.79 -2.49 -1.78; Ti -0.77 3.17 -0.58; Ti 1.94 -2.29 1.46; N 0.98 -3.44 0.05"}, "host_atoms_displaced_over_1_Å_at_the_start": {}, "rise_in_the_cell's_pressure_on_insertion_GPa": 0.76, "estimated_change_at_a_relaxed_volume_eV": {"solution_energy": -0.01, "barrier": -0.08}, "at_the_top": {"neighbours": {"N": {"count": 2, "shortest_Å": 2.19, "mean_Å": 2.4}, "O": {"count": 2, "shortest_Å": 2.1, "mean_Å": 2.24}, "Ti": {"count": 8, "shortest_Å": 2.62, "mean_Å": 3.04}}, "charge_e": 0.82, "volume_Å³": 7.4, "moment_μB": 0.0, "cell's_moment_μB": 0.6}, "moving_most_across_the_top": "the guest", "at_the_end": {"neighbours": {"N": {"count": 1, "shortest_Å": 2.15, "mean_Å": 2.15}, "O": {"count": 4, "shortest_Å": 2.11, "mean_Å": 2.3}, "Ti": {"count": 9, "shortest_Å": 2.45, "mean_Å": 3.09}}, "charge_e": 0.82, "volume_Å³": 6.7, "moment_μB": 0.0, "cell's_moment_μB": 0.5}, "jump_Å": 4.17, "neighbours_left_behind": 13, "other_atoms_that_moved_over_1_Å": [], "band": [[0.0, 0.0], [0.4, 0.3], [1.2, 1.29], [1.6, 2.0], [1.9, 2.17], [2.7, 2.29], [3.2, 2.09], [3.5, 1.8], [3.9, 1.59], [4.2, 1.52]], "other_bands'_tops_eV": ["2.38", "2.52", "3.69", "3.69 (unfinished)"], "moved_with_spin": false, "rise_in_the_cell's_pressure_from_start_to_top_GPa": 1.25}}, {"cell": 1, "solution_energy_eV": {"r²SCAN": 0.89, "PBEsol": 0.79, "RPBE": 1.27}, "barrier_eV": {"r²SCAN": 1.12, "PBEsol": 1.19, "RPBE": 1.02}, "top_over_the_element_eV": {"r²SCAN": 2.01, "PBEsol": 1.99, "RPBE": 2.29}, "end_over_start_eV": {"r²SCAN": 0.02, "PBEsol": 0.03, "RPBE": 0.08}, "log10_of_the_hop's_rate_per_s": {"100 °C": {"r²SCAN": -2.3, "PBEsol": -3.2, "RPBE": -0.9, "spread": 2.3}, "400 °C": {"r²SCAN": 4.7, "PBEsol": 4.2, "RPBE": 5.5, "spread": 1.3}}, "in_r²SCAN": {"start's_distance_from_the_void_Å": 0.6, "at_the_start": {"neighbours": {"N": {"count": 4, "shortest_Å": 2.28, "mean_Å": 2.5}, "O": {"count": 2, "shortest_Å": 2.24, "mean_Å": 2.27}, "Ti": {"count": 10, "shortest_Å": 2.62, "mean_Å": 3.08}}, "charge_e": 0.82, "volume_Å³": 7.2, "moment_μB": 0.0, "cell's_moment_μB": 2.4}, "host_atoms_displaced_over_1_Å_at_the_start": {"Ti": 1}, "rise_in_the_cell's_pressure_on_insertion_GPa": 0.42, "estimated_change_at_a_relaxed_volume_eV": {"solution_energy": 0.0, "barrier": -0.04}, "at_the_top": {"neighbours": {"N": {"count": 2, "shortest_Å": 2.11, "mean_Å": 2.24}, "O": {"count": 3, "shortest_Å": 2.05, "mean_Å": 2.33}, "Ti": {"count": 8, "shortest_Å": 2.44, "mean_Å": 3.03}}, "charge_e": 0.82, "volume_Å³": 6.9, "moment_μB": 0.0, "cell's_moment_μB": 1.0}, "moving_most_across_the_top": "the guest", "at_the_end": {"neighbours": {"N": {"count": 3, "shortest_Å": 2.33, "mean_Å": 2.52}, "O": {"count": 2, "shortest_Å": 2.06, "mean_Å": 2.09}, "Ti": {"count": 10, "shortest_Å": 2.75, "mean_Å": 3.07}}, "charge_e": 0.8, "volume_Å³": 6.9, "moment_μB": 0.0, "cell's_moment_μB": 1.6}, "jump_Å": 3.82, "neighbours_left_behind": 11, "other_atoms_that_moved_over_1_Å": [], "band": [[0.0, 0.0], [0.5, 0.14], [1.1, 0.37], [1.8, 0.78], [2.4, 1.12], [3.0, 0.75], [3.6, 0.14], [3.8, 0.02]], "other_bands'_tops_eV": ["1.12", "1.20", "1.41 (unfinished)", "1.44 (unfinished)", "1.55 (unfinished)"], "moved_with_spin": false, "rise_in_the_cell's_pressure_from_start_to_top_GPa": 1.03}}, {"cell": 2, "solution_energy_eV": {"r²SCAN": 0.31, "PBEsol": 0.38, "RPBE": 0.71}, "barrier_eV": {"r²SCAN": 0.62, "PBEsol": 0.6, "RPBE": 0.56}, "top_over_the_element_eV": {"r²SCAN": 0.93, "PBEsol": 0.98, "RPBE": 1.28}, "end_over_start_eV": {"PBEsol": 0.01}, "log10_of_the_hop's_rate_per_s": {"100 °C": {"r²SCAN": 4.5, "PBEsol": 4.7, "RPBE": 5.3, "spread": 0.8}, "400 °C": {"r²SCAN": 8.5, "PBEsol": 8.6, "RPBE": 8.9, "spread": 0.4}}, "in_r²SCAN": {"start's_distance_from_the_void_Å": 0.1, "at_the_start": {"neighbours": {"N": {"count": 2, "shortest_Å": 2.37, "mean_Å": 2.4}, "O": {"count": 4, "shortest_Å": 2.13, "mean_Å": 2.25}, "Ti": {"count": 9, "shortest_Å": 2.72, "mean_Å": 3.04}}, "charge_e": 0.83, "volume_Å³": 6.8, "moment_μB": 0.0, "cell's_moment_μB": 1.1}, "host_atoms_displaced_over_1_Å_at_the_start": {}, "rise_in_the_cell's_pressure_on_insertion_GPa": 0.61, "estimated_change_at_a_relaxed_volume_eV": {"solution_energy": -0.01, "barrier": 0.0}, "at_the_top": {"neighbours": {"O": {"count": 6, "shortest_Å": 2.11, "mean_Å": 2.33}, "Ti": {"count": 7, "shortest_Å": 2.59, "mean_Å": 3.03}}, "charge_e": 0.84, "volume_Å³": 7.1, "moment_μB": 0.0, "cell's_moment_μB": 1.2}, "moving_most_across_the_top": "the guest", "at_the_end": {"neighbours": {"N": {"count": 1, "shortest_Å": 2.59, "mean_Å": 2.59}, "O": {"count": 5, "shortest_Å": 2.12, "mean_Å": 2.27}, "Ti": {"count": 10, "shortest_Å": 2.63, "mean_Å": 3.09}}, "charge_e": 0.84, "volume_Å³": 6.8, "moment_μB": 0.0, "cell's_moment_μB": 0.5}, "jump_Å": 3.31, "neighbours_left_behind": 10, "other_atoms_that_moved_over_1_Å": [], "band": [[0.0, 0.0], [0.5, 0.25], [1.3, 0.57], [1.8, 0.62], [2.4, 0.49], [3.0, 0.17], [3.3, 0.03]], "other_bands'_tops_eV": ["0.62", "3.33 (unfinished)", "3.43 (unfinished)", "4.96 (unfinished)"], "moved_with_spin": false, "rise_in_the_cell's_pressure_from_start_to_top_GPa": 0.11}}, {"cell": 2, "solution_energy_eV": {"r²SCAN": 0.3, "PBEsol": 0.25, "RPBE": 0.55}, "barrier_eV": {"r²SCAN": 0.74, "PBEsol": 0.85, "RPBE": 0.8}, "top_over_the_element_eV": {"r²SCAN": 1.04, "PBEsol": 1.11, "RPBE": 1.35}, "end_over_start_eV": {"r²SCAN": 0.17, "PBEsol": 0.28, "RPBE": 0.31}, "log10_of_the_hop's_rate_per_s": {"100 °C": {"r²SCAN": 2.9, "PBEsol": 1.4, "RPBE": 2.1, "spread": 1.5}, "400 °C": {"r²SCAN": 7.6, "PBEsol": 6.8, "RPBE": 7.1, "spread": 0.8}}, "in_r²SCAN": {"start's_distance_from_the_void_Å": 2.3, "at_the_start": {"neighbours": {"N": {"count": 2, "shortest_Å": 2.36, "mean_Å": 2.46}, "O": {"count": 3, "shortest_Å": 2.19, "mean_Å": 2.27}, "Ti": {"count": 8, "shortest_Å": 2.63, "mean_Å": 3.07}}, "charge_e": 0.85, "volume_Å³": 7.2, "moment_μB": 0.0, "cell's_moment_μB": 0.3}, "host_atoms_displaced_over_1_Å_at_the_start": {}, "rise_in_the_cell's_pressure_on_insertion_GPa": 1.35, "estimated_change_at_a_relaxed_volume_eV": {"solution_energy": -0.04, "barrier": 0.0}, "at_the_top": {"neighbours": {"O": {"count": 6, "shortest_Å": 2.11, "mean_Å": 2.34}, "Ti": {"count": 7, "shortest_Å": 2.58, "mean_Å": 3.03}}, "charge_e": 0.84, "volume_Å³": 7.1, "moment_μB": 0.0, "cell's_moment_μB": 1.3}, "moving_most_across_the_top": "the guest", "at_the_end": {"neighbours": {"N": {"count": 2, "shortest_Å": 2.38, "mean_Å": 2.41}, "O": {"count": 4, "shortest_Å": 2.13, "mean_Å": 2.24}, "Ti": {"count": 9, "shortest_Å": 2.72, "mean_Å": 3.03}}, "charge_e": 0.83, "volume_Å³": 6.8, "moment_μB": 0.0, "cell's_moment_μB": 1.3}, "jump_Å": 3.88, "neighbours_left_behind": 10, "other_atoms_that_moved_over_1_Å": [], "band": [[0.0, 0.0], [0.5, 0.11], [0.7, 0.09], [1.1, 0.19], [1.9, 0.63], [2.4, 0.78], [3.1, 0.62], [3.7, 0.15], [3.9, 0.19]], "band's_warnings": ["neb_end_point"], "other_bands'_tops_eV": ["0.78", "0.85", "0.86", "2.70 (unfinished)"], "moved_with_spin": false, "rise_in_the_cell's_pressure_from_start_to_top_GPa": -0.01}}, {"cell": 3, "doubts": ["Some of these results are doubtful; see the notes after them."], "barrier_eV": {"PBEsol": 1.64, "RPBE": 1.08}, "end_over_start_eV": {"PBEsol": 0.83, "RPBE": 0.61}, "log10_of_the_hop's_rate_per_s": {"100 °C": {"r²SCAN": -8.4, "PBEsol": -9.2, "RPBE": -1.6, "spread": 7.6}, "400 °C": {"r²SCAN": 1.3, "PBEsol": 0.9, "RPBE": 5.1, "spread": 4.2}}, "in_r²SCAN": {"start's_distance_from_the_void_Å": 2.3, "at_the_start": {"neighbours": {"O": {"count": 6, "shortest_Å": 2.16, "mean_Å": 2.31}, "Ti": {"count": 7, "shortest_Å": 2.71, "mean_Å": 3.07}}, "charge_e": 0.85, "volume_Å³": 6.9, "moment_μB": 0.0, "cell's_moment_μB": 1.8}, "host_atoms_displaced_over_1_Å_at_the_start": {}, "rise_in_the_cell's_pressure_on_insertion_GPa": 0.9, "estimated_change_at_a_relaxed_volume_eV": {"solution_energy": -0.02, "barrier": -0.21}, "at_the_top": {"neighbours": {"N": {"count": 1, "shortest_Å": 2.78, "mean_Å": 2.78}, "O": {"count": 5, "shortest_Å": 2.03, "mean_Å": 2.23}, "Ti": {"count": 9, "shortest_Å": 2.72, "mean_Å": 3.12}}, "charge_e": 0.84, "volume_Å³": 6.9, "moment_μB": 0.0, "cell's_moment_μB": 0.5}, "moving_most_across_the_top": "Ti, 2.7 Å from the guest", "at_the_end": {"neighbours": {"N": {"count": 2, "shortest_Å": 2.16, "mean_Å": 2.2}, "O": {"count": 3, "shortest_Å": 2.16, "mean_Å": 2.22}, "Ti": {"count": 7, "shortest_Å": 2.66, "mean_Å": 3.01}}, "charge_e": 0.83, "volume_Å³": 6.9, "moment_μB": 0.0}, "jump_Å": 2.69, "neighbours_left_behind": 9, "other_atoms_that_moved_over_1_Å": ["Ti 2.4", "N 1.3", "N 1.1"], "band": [[0.0, 0.0], [0.8, 0.13], [1.6, 0.42], [1.9, 1.18], [1.8, 1.54], [1.9, 0.81], [1.9, 1.06], [2.5, 1.02], [2.7, 0.88], [2.7, 0.84], [2.7, 0.78]], "other_bands'_tops_eV": ["1.58", "1.64", "1.76"], "moved_with_spin": false, "rise_in_the_cell's_pressure_from_start_to_top_GPa": 2.35}, "notes_on_the_results": {"doubts": ["The motion across the top is chiefly that of other atoms, so the barrier of the hopping atom's own step may differ."]}}, {"cell": 3, "log10_of_the_hop's_rate_per_s": {"100 °C": {"r²SCAN": 5.9, "PBEsol": 4.7, "RPBE": 8.1, "spread": 3.4}, "400 °C": {"r²SCAN": 9.3, "PBEsol": 8.6, "RPBE": 10.5, "spread": 1.9}}, "in_r²SCAN": {"start's_distance_from_the_void_Å": 0.5, "at_the_start": {"neighbours": {"N": {"count": 3, "shortest_Å": 2.22, "mean_Å": 2.4}, "O": {"count": 2, "shortest_Å": 2.22, "mean_Å": 2.32}, "Ti": {"count": 11, "shortest_Å": 2.55, "mean_Å": 3.1}}, "charge_e": 0.81, "volume_Å³": 7.0, "moment_μB": 0.0, "cell's_moment_μB": 0.0}, "host_atoms_displaced_over_1_Å_at_the_start": {}, "rise_in_the_cell's_pressure_on_insertion_GPa": 0.87, "estimated_change_at_a_relaxed_volume_eV": {"solution_energy": -0.02, "barrier": -0.08}, "at_the_top": {"neighbours": {"N": {"count": 3, "shortest_Å": 2.13, "mean_Å": 2.37}, "O": {"count": 2, "shortest_Å": 1.99, "mean_Å": 2.34}, "Ti": {"count": 9, "shortest_Å": 2.53, "mean_Å": 2.96}}, "charge_e": 0.8, "volume_Å³": 7.0, "moment_μB": 0.0, "cell's_moment_μB": 1.3}, "moving_most_across_the_top": "the guest", "at_the_end": {"neighbours": {"N": {"count": 2, "shortest_Å": 2.07, "mean_Å": 2.35}, "O": {"count": 3, "shortest_Å": 1.99, "mean_Å": 2.22}, "Ti": {"count": 10, "shortest_Å": 2.52, "mean_Å": 3.05}}, "charge_e": 0.8, "volume_Å³": 6.6, "moment_μB": 0.0, "cell's_moment_μB": 1.3}, "jump_Å": 2.23, "neighbours_left_behind": 9, "other_atoms_that_moved_over_1_Å": [], "band": [[0.0, 0.0], [0.0, -0.02], [0.5, 0.08], [1.1, 0.34], [1.7, 0.5], [2.0, 0.47], [2.2, 0.44]], "band's_warnings": ["neb_end_point"], "other_bands'_tops_eV": ["1.74", "2.10", "1.97 (unfinished)"], "moved_with_spin": false, "rise_in_the_cell's_pressure_from_start_to_top_GPa": 1.25}}], "run_times": ["a search for paths on the learned potential PET-MAD-S 1.6 (121 atoms): 3,206 s on 16 vCPUs (AMD EPYC).", "r²SCAN relaxations and elastic bands in our DFT code, for a guest in a void, 14 runs (121 atoms): 25 to 97 s each on one H100.", "searches for saddles and their ends with a learned potential, and not DFT, 7 runs (121 atoms): 32 to 267 s each on one shared H100.", "searches for lower electronic states, and single points in r²SCAN, PBEsol and RPBE, in our DFT code, 7 runs (120 to 121 atoms): 63 to 235 s each on one H100.", "a search for paths on the learned potential PET-MAD-S 1.6 (121 atoms): 1,941 s on 4 vCPUs (Intel Xeon).", "r²SCAN relaxation of an element's crystal in our DFT code (1 atoms): 10 s on 8 vCPUs (AMD EPYC).", "PBEsol relaxation of an element's crystal in our DFT code (1 atoms): 8 s on 8 vCPUs (AMD EPYC).", "RPBE relaxation of an element's crystal in our DFT code (1 atoms): 8 s on 8 vCPUs (AMD EPYC).", "searches for lower electronic states, and single points in r²SCAN, PBEsol and RPBE, in our DFT code, 3 runs (120 atoms): 40 to 101 s each on one H200."]}